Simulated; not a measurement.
{"formula": "Pb7Bi4Se13", "space_group": "C2/m", "property": "relaxed structure and ground state", "method": {"name": "LDA", "program": "dft", "in_general": "The crystal is relaxed with density functional theory in a plane-wave PAW code, using LDA, the local density approximation, with spin. DFT starts from a learned potential's guess (PET-MAD or PET-OMat) where that lies near the starting structure, and from the starting structure too where the guess goes far. A few collinear magnetic orders are tried wherever a moment survives, and the relaxation keeps the starting symmetry unless such an order lowers it. All this is at 0 K, for perfectly ordered crystals, without zero-point energy, spin–orbit coupling, a Hubbard U or long-range dispersion forces.", "caveats": ["Spin–orbit coupling, which is left out, may narrow or close this gap. In our tests on 266 insulators with bismuth, pooled over methods from PBE and r²SCAN to hybrids and G₀W₀, it took 0.45 eV off the gap in the median, and up to 1.7.", "Its PAW files were made for PBE, and in tests two programs' LDA formation energies typically differed by 0.01 eV per atom, and by 0.02 in oxides.", "The real crystal has Pb and Bi partly mixed. This is an ordered model of it."]}, "structure": {"cell": {"a": 13.851, "b": 4.168, "c": 23.2, "beta": 96.74}, "sites": [["Pb", "2a", 0, 0, 0], ["Pb", "4i", 0.1478, 0, 0.5405], ["Pb", "4i", 0.2664, 0, 0.2839], ["Pb", "4i", 0.4815, 0, 0.164], ["Bi", "4i", 0.2575, 0, 0.9139], ["Bi", "4i", 0.4406, 0, 0.6235], ["Se", "2d", 0, 0.5, 0.5], ["Se", "4i", 0.0801, 0, 0.653], ["Se", "4i", 0.1183, 0, 0.1187], ["Se", "4i", 0.1513, 0, 0.805], ["Se", "4i", 0.208, 0, 0.4094], ["Se", "4i", 0.3666, 0, 0.0398], ["Se", "4i", 0.3798, 0, 0.7323]], "relaxed_in": "LDA", "starting_structure": "a calculated one from the Materials Project", "before_relaxation": {"space_group": "C2/m", "cell": {"a": 14.303, "b": 4.3, "c": 23.938, "beta": 97.31}, "sites": [["Pb", "2a", 0, 0, 0], ["Pb", "4i", 0.1465, 0, 0.542], ["Pb", "4i", 0.2673, 0, 0.2819], ["Pb", "4i", 0.4892, 0, 0.1632], ["Bi", "4i", 0.2515, 0, 0.9133], ["Bi", "4i", 0.4385, 0, 0.6227], ["Se", "2d", 0, 0.5, 0.5], ["Se", "4i", 0.0767, 0, 0.6525], ["Se", "4i", 0.1264, 0, 0.1182], ["Se", "4i", 0.1423, 0, 0.8068], ["Se", "4i", 0.2078, 0, 0.4104], ["Se", "4i", 0.3684, 0, 0.0399], ["Se", "4i", 0.3769, 0, 0.7303]]}}, "values": {"volume_Å3_per_atom": 27.71, "density_g_per_cm3": 8.27, "formation_energy_eV_per_atom": -0.444, "band_gap_eV": 0.33, "least_direct_gap_eV": 0.33, "magnetic_order": "none"}, "notes_on_the_results": {"notes": ["Relaxed Pb₇Bi₄Se₁₃: space group C2/m, 24 atoms in the primitive cell, 27.71 Å³ per atom, 8.27 g/cm³", "Neighbours: Pb1, Pb2 and Pb4 have 6 Se at 2.88 to 3.25 Å [PbSe₆ octahedron, uneven bonds, angles 85 to 100°]. Pb3 has 7 Se at 2.90 to 3.23 Å. Bi1 and Bi2 have 6 Se at 2.75 to 3.13 Å [BiSe₆ octahedron, uneven bonds, angles 84 to 94°]. Se1 has 4 Pb at 2.99 Å and 2 Bi at 3.07 Å. Se2 and Se3 have 2 Bi at 2.86 to 2.87 Å and 3 Pb at 2.88 to 3.21 Å. Se4 has 1 Bi at 2.77 Å and 4 Pb (2 at 2.92 and 2 at 3.23 Å). Se5 has 2 Bi at 2.97 Å and 4 Pb (2 at 3.02, 1 at 3.11 and 1 at 3.25 Å). Se6 has 3 Bi (2 at 2.98 and 1 at 3.13 Å) and 3 Pb (2 at 3.00 and 1 at 3.12 Å). Se7 has 1 Bi at 2.75 Å and 3 Pb at 2.90 Å.", "DFT ends in this structure both from the starting structure and from a learned potential's guess.", "Formation energy: −0.444 eV per atom, from fcc Pb (space group Fm-3m), rhombohedral Bi (space group R-3m) and trigonal Se (space group P3_121).", "Magnetism: no moments survive from a start with parallel spins.", "Band gap (LDA): 0.33 eV, direct, at the zone-boundary point k = (1, 0, −0.5). Spin–orbit coupling, which is left out, may narrow or close this gap. In our tests on 266 insulators with bismuth, pooled over methods from PBE and r²SCAN to hybrids and G₀W₀, it took 0.45 eV off the gap in the median, and up to 1.7. Here k is in the reciprocal axes of the conventional cell."]}, "run_times": {"this_calculation": ["The learned potential PET-MAD, first guess at the structure, which DFT may not use (24 atoms): 15 s on 4 vCPUs (AMD EPYC).", "LDA single point, 4 runs (24 atoms): from 20 s (24 k-points, light settings) to 53 s (20 k-points, spin-polarised) on 4 vCPUs (AMD EPYC), summing to 2.5 min.", "LDA single point (24 atoms, 80 k-points): 21 s on 16 vCPUs (Intel Xeon).", "LDA relaxation, 2 runs (24 atoms): 23 s (20 k-points, 6 steps) and 32 s (40 k-points, 7 steps) on 16 vCPUs (AMD EPYC).", "LDA single point with band energies, 4 runs (24 atoms, 40 k-points): from 13 s (bands at 23 k-points) to 30 s (bands at 98 k-points) on 16 vCPUs, summing to 71 s.", "Together these used 50 vCPU-minutes."]}}